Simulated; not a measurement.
{"formula": "MgAg2Au", "space_group": "P4/mmm", "property": "electric field gradients and quadrupole couplings", "method": {"name": "r²SCAN", "program": "dft", "known_error": "These runs use's own PAW data, which differ from the ground state's."}, "notes": ["The gradients are for atoms at rest. Vzz is the tensor's principal value of largest size. A coupling is the size of eQVzz/h, for the isotope's tabulated quadrupole moment Q (Stone, IAEA, INDC(NDS)-0833, 2021).", "Spin–orbit coupling is left out, which can move the gradients at and beside Au. In our tests it moved some heavy elements' by next to nothing, and Bi's in Bi₂Se₃ by over half."], "caution": "Some of these results are doubtful; see the notes after them.", "structure": {"cell": {"a": 4.041, "c": 4.255}, "sites": [["Mg", "1a", 0, 0, 0], ["Ag", "2e", 0, 0.5, 0.5], ["Au", "1c", 0.5, 0.5, 0]], "relaxed_in": "r²SCAN", "starting_structure": "a calculated one from the Alexandria database"}, "values": {"sites": {"Mg": {"Vzz_1e21_V_per_m2": 0.29, "asymmetry": 0.0, "isotope": "25Mg", "quadrupole_coupling_size_MHz": 1.4, "highest_NQR_line_MHz": 0.42}, "Ag": {"Vzz_1e21_V_per_m2": -3.32, "asymmetry": 0.67}, "Au": {"Vzz_1e21_V_per_m2": -8.58, "asymmetry": 0.0, "Vzz_axis": "along c", "isotope": "197Au", "quadrupole_coupling_size_MHz": 114, "highest_NQR_line_MHz": 56.8}}}, "ground_state": {"method": "r²SCAN", "program": "dft", "energy_above_hull_meV_per_atom": 47, "magnetic_order": "none"}, "notes_on_the_results": {"notes": ["By Löwdin's projections in the DFT code, Au's d orbitals hold 9.82 electrons, and dxy + dx²−y² − (dxz + dyz)/2 − dz² is +0.01, with z along the axis of Vzz. These counts move charge from anions to cations, so they compare only between sites with like neighbours, and to about 0.03 electron. A positive imbalance makes Vzz more positive, but uneven p orbitals, which aren't counted, often outweigh it.", "The gradient at Au is less sure than the known error says. Those of linear gold(I) were 11 to 38% too small, and those of square-planar gold(III) up to 1.9 mm/s off, most of all where the measured one is near zero.", "At Mg and Ag, a coarser mesh of k-points may change the gradient by up to a quarter, or by 0.04 × 10²¹ V/m² where it is small.", "The remaining notes are on the crystal's structure and ground state.", "The crystal's relaxation began in space group Pmmm with 4 atoms in the primitive cell, and ended within 0.03 Å of the higher symmetry of space group P4/mmm.", "Another structure of this formula, one from OQMD in space group I4/mmm, lies 6 meV per atom below the crystal."]}, "run_times": {"this_property": ["r²SCAN single point with electric field gradients (4 atoms, 14,112 k-points): 2.1 min on 4 vCPUs (Intel Xeon).", "r²SCAN single point with electric field gradients on a coarser k-mesh as a check (4 atoms, 5,488 k-points): 58 s on 4 vCPUs (Intel Xeon).", "r²SCAN single point (4 atoms, 3,042 k-points): 13 s on 4 vCPUs (AMD EPYC).", "Together these used 13 vCPU-minutes."]}}